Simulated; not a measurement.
{"formula": "Mn5Co2", "space_group": "R-3m", "property": "electric field gradients and quadrupole couplings", "method": {"name": "r²SCAN", "program": "dft", "known_error": "In our tests on 74 crystals, none a known magnet or with a U, 83 quadrupole couplings lay typically 10% from the measured ones, but small ones can be far off, and in four salts with nearly degenerate d orbitals Fe's Mössbauer splittings were mostly 1.6 to 3 times too large."}, "notes": ["The gradients are for atoms at rest. Vzz is the tensor's principal value of largest size. A coupling is the size of eQVzz/h, for the isotope's tabulated quadrupole moment Q (Stone, IAEA, INDC(NDS)-0833, 2021). A site's number counts its element's sites in the structure's order.", "The gradients are those of the magnetic state, whose order, uneven filling of the orbitals or slight distortion can give a site a gradient or an asymmetry that the structure's symmetry forbids. Where it makes a site's atoms differ, the largest is given. An NQR line leaves out the hyperfine field of that order, which would split it.", "The remaining notes are on the crystal's structure and ground state.", "r²SCAN puts the magnetic metals Cr, Fe and Co too low in energy beside many of their compounds, so one that has been made can seem unstable, most of all where that element is among its competing phases.", "r²SCAN can give a metal moments that are too large, or that the real one lacks, and can choose the wrong order.", "r²SCAN's large moments on Mn made several metals' volumes over 5% too large in our tests."], "caution": "Some of these results are doubtful; see the notes after them.", "structure": {"cell": {"a": 4.172, "c": 17.743}, "sites": [["Mn", "3a", 0, 0, 0], ["Mn", "6c", 0, 0, 0.1412], ["Mn", "6c", 0, 0, 0.4236], ["Co", "6c", 0, 0, 0.2836]], "relaxed_in": "r²SCAN", "starting_structure": "a calculated one from the Alexandria database"}, "values": {"sites": {"Mn1": {"Vzz_1e21_V_per_m2": 3.71, "asymmetry": 0.0, "isotope": "55Mn", "quadrupole_coupling_size_MHz": 29.6, "highest_NQR_line_MHz": 8.88}, "Mn2": {"Vzz_1e21_V_per_m2": -0.46, "asymmetry": 0.0, "isotope": "55Mn", "quadrupole_coupling_size_MHz": 3.64, "highest_NQR_line_MHz": 1.09}, "Mn3": {"Vzz_1e21_V_per_m2": 0.89, "asymmetry": 0.02, "isotope": "55Mn", "quadrupole_coupling_size_MHz": 7.13, "highest_NQR_line_MHz": 2.14}, "Co": {"Vzz_1e21_V_per_m2": 0.45, "asymmetry": 0.03, "Vzz_axis": "along c (towards a neighbouring Mn)", "isotope": "59Co", "quadrupole_coupling_size_MHz": 4.58, "highest_NQR_line_MHz": 0.98}}}, "ground_state": {"method": "r²SCAN", "program": "dft", "energy_above_hull_meV_per_atom": 65, "magnetic_order": "antiferromagnetic"}, "notes_on_the_results": {"notes": ["By Löwdin's projections, Co's d orbitals hold 7.87 electrons, and dxy + dx²−y² − (dxz + dyz)/2 − dz² is +0.02, with z along the axis of Vzz. These counts move charge from anions to cations, so they compare only between sites with like neighbours, and to about 0.03 electron. A positive imbalance makes Vzz more positive, but uneven p orbitals, which aren't counted, often outweigh it.", "At Mn1, Mn2 and Mn3, a coarser mesh of k-points may change the gradient by up to a quarter, or by 0.04 × 10²¹ V/m² where it is small.", "The remaining notes are on the crystal's structure and ground state.", "The crystal's relaxation moved far from the starting structure.", "The crystal's relaxation began in space group C2/c with 14 atoms in the primitive cell, and ended within 0.03 Å of the higher symmetry of space group R-3m."]}, "run_times": {"this_property": ["r²SCAN single point with electric field gradients, 2 runs (28 atoms, spin-polarised): 88 s (150 k-points) and 1.7 min (294 k-points) on 16 vCPUs (AMD EPYC).", "r²SCAN single point (28 atoms, 252 k-points, spin-polarised): 1.9 min on 16 vCPUs (AMD EPYC).", "Together these used 80 vCPU-minutes."]}}